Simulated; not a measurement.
{"material": "amorphous Ta₅₈Ga₁₉Ti₁₆Nb₇ oxide", "nominal_atomic_percent": {"Ga": 5.88, "Nb": 2.17, "O": 69.04, "Ta": 17.96, "Ti": 4.95}, "how_its_cells_were_made": "The learned potential PET-MAD-S 1.6 cooled 6 melts of about 100 atoms (starting temperature 3800 to 4200 K) at 83 to 93 K/ps, with its pressure corrected to DFT's, to 45% of their starting temperature, and then to 300 K in a few ps. VASP, in r²SCAN+rVV10 without spin, then relaxed each glass's atoms and volume at 0 K. Springs kept the hot anions from pairing. So fast a quench leaves more disorder than a real glass has, and the composition may really crystallise or unmix.", "cell": "Number 3 of 6. One cell's values scatter about the glass's.", "atoms_in_the_cell": {"Ga": 6, "Nb": 2, "O": 69, "Ta": 18, "Ti": 5}, "structure": {"method": "A learned potential's quench, last relaxed in r²SCAN+rVV10 by our DFT code.", "cubic_cell_side_angstrom": 10.919, "positions_angstrom": {"Ga": [[1.42, 4.17, 4.64], [0.23, 1.53, 6.2], [2.11, 9.56, 5.54], [4.63, 9.61, 7.98], [10.01, 9.92, 6.51], [0.79, 9.35, 2.58]], "Nb": [[7.37, 7.32, 0.48], [8.41, 10.35, 10.82]], "O": [[0.84, 5.56, 3.66], [7.71, 0.13, 9.25], [8.14, 0.42, 1.56], [8.63, 4.21, 9.37], [3.64, 10.04, 6.41], [9.52, 6.98, 7.41], [10.22, 0.27, 0.2], [6.84, 7.39, 4.82], [7.32, 7.9, 9.45], [1.29, 8.18, 9.53], [2.21, 4.42, 6.25], [8.17, 7.08, 2.28], [4.43, 5.99, 7.68], [2.85, 0.76, 4.61], [4.64, 3.58, 1.74], [10.48, 4.41, 6.79], [0.69, 10.69, 5.87], [5.75, 0.05, 7.17], [0.58, 2.56, 1.97], [0.97, 2.19, 7.74], [5.23, 10.67, 4.09], [2.59, 7.38, 1.77], [4.1, 7.67, 5.09], [7.16, 9.22, 0.89], [0.6, 2.51, 4.71], [3.22, 1.25, 1.96], [10.35, 8.11, 2.83], [3.53, 1.82, 7.0], [0.42, 0.23, 2.82], [5.6, 6.86, 0.44], [8.12, 3.79, 5.53], [6.86, 1.29, 5.49], [2.97, 6.1, 10.37], [9.31, 6.13, 4.52], [9.26, 2.72, 0.46], [4.8, 5.03, 5.41], [0.37, 4.07, 9.86], [0.25, 6.15, 0.82], [3.91, 0.1, 8.96], [8.67, 6.1, 10.86], [6.04, 5.2, 9.61], [4.34, 8.32, 9.27], [8.15, 9.57, 7.18], [9.41, 0.82, 6.5], [7.26, 6.04, 6.95], [1.37, 0.3, 9.52], [2.23, 9.0, 3.75], [3.39, 2.23, 10.44], [9.51, 8.91, 10.53], [6.27, 1.59, 2.79], [9.47, 4.67, 1.97], [7.72, 2.32, 7.96], [1.16, 6.05, 8.25], [6.49, 4.12, 3.47], [4.75, 2.66, 5.1], [2.91, 3.69, 8.48], [2.76, 3.43, 3.56], [5.57, 3.48, 7.77], [8.97, 2.14, 3.34], [7.71, 9.74, 3.49], [5.13, 8.83, 2.46], [1.11, 9.11, 0.78], [9.58, 8.73, 5.22], [4.39, 5.99, 3.06], [5.88, 8.24, 7.23], [10.63, 9.45, 8.21], [1.36, 8.1, 6.42], [6.23, 2.5, 10.59], [5.37, 0.15, 0.82]], "Ta": [[4.06, 3.75, 6.75], [5.42, 6.76, 6.07], [4.7, 1.96, 0.82], [4.58, 6.53, 9.6], [8.94, 5.33, 6.18], [2.71, 1.46, 8.83], [7.61, 0.63, 7.29], [6.85, 3.56, 9.21], [4.65, 0.72, 5.56], [7.34, 2.6, 4.13], [9.75, 4.5, 10.9], [9.95, 1.52, 1.76], [1.09, 4.22, 8.08], [3.81, 7.79, 3.15], [6.28, 10.56, 2.42], [10.34, 6.15, 2.65], [1.93, 1.65, 3.2], [8.37, 8.11, 3.98]], "Ti": [[0.44, 7.69, 7.84], [4.64, 4.25, 3.45], [0.36, 9.8, 10.04], [7.76, 7.85, 7.76], [1.66, 7.23, 0.23]]}}, "density": {"method": "The volume that VASP's r²SCAN+rVV10 gave after the learned potential's quench.", "known_error": "It was 4% from the measured density (root mean square) in 45 oxide glasses and dense films.", "g_per_cm3": 6.64}, "thermal_conductivity": {"method": "Calculated by the harmonic theory of Allen and Feldman, in r²SCAN+rVV10 without spin, by our plane-wave PAW DFT code. That relaxed the cell's atoms again at its volume, to 0.003 eV/Å, and found its force constants by perturbation theory, at 500 eV and Γ. They were interpolated to 4×4×4 wavevectors, with the long-ranged forces of the Born charges. A mode's diffusivity sums its couplings to the others by the heat flux, and we gave that sum's delta function a Gaussian's standard deviation of 1.1 meV, which is four spacings of the lower half of the modes. The modes have Bose–Einstein statistics, and the structure is frozen at every temperature. Anharmonicity, the long free paths of sound waves, any electrons' heat and a film's interfaces are left out.", "known_error": "It usually reads low, and it failed its check on films. For about 55 bulk oxide glasses at room temperature, it gave a median 0.8 of the measured value, and 0.65 to 1.1 for eight in ten. About a quarter of those were measured as diffusivities, which we multiplied by our own heat capacities. For 19 oxide and nitride films the median was 0.8 too, but that range was 0.5 to 1.6, and it predicted the changes between one laboratory's films no better than assuming none. In–Zn and In–Ga–Zn oxides read 0.45 to 0.75, and no oxide of Hf or Zr could be checked. Other temperatures are nearly unchecked, and the cold values can be much lower still, as Si₃N₄'s was at 100 K.", "cautions": ["Some of these results are doubtful; see the notes after them."], "at_300_k_w_per_m_k": 0.816, "along_x_y_and_z_at_300_k_w_per_m_k": [0.798, 0.819, 0.831], "by_temperature_w_per_m_k": {"100 K": 0.419, "150 K": 0.572, "200 K": 0.68, "250 K": 0.759, "300 K": 0.816, "400 K": 0.891, "500 K": 0.935, "600 K": 0.963}, "notes_on_the_results": {"cautions": ["In this cell, some interpolated modes away from Γ are imaginary, and are left out."]}}, "dielectric_response": {"method": "Perturbation theory in r²SCAN+rVV10 by our DFT code, on a shifted 2×2×2 mesh, with the ions' part from the harmonic modes at Γ. One soft mode can dominate that part in a cell.", "known_error": "These weren't themselves checked against measurements. In 356 oxide cells both constants were a median 2% above those of a method in VASP, whose static constant erred by about 25% against measured oxides. That one was 1.6 to 1.8 times too high for five of nine films with much La or Zr, and only 0.4 to 0.6 of the four highest measured constants, those of Nb₂O₅, SrTa₂O₆, LaLuO₃ and a bismuth borate.", "electronic_dielectric_constant": 4.47, "static_dielectric_constant": 19.4, "mean_born_charges_e": {"Ga": 3.35, "Nb": 5.72, "O": -2.49, "Ta": 6.39, "Ti": 5.06}}, "run_times": ["r²SCAN+rVV10 relaxation, perturbation theory with a field and Allen–Feldman sums in our DFT code (100 atoms): 531 s on 16 vCPUs (AMD EPYC)."]}